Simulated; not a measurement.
{"formula": "CuSO4", "space_group": "Pnma", "property": "the electronic and static permittivities, Born charges and optical vibrations at Γ", "method": {"name": "the dielectric response, starting from the crystal as relaxed in HSE06", "program": "our DFT code", "as_run": ["Our DFT code calculated the response to a field and the vibrations at Γ by perturbation theory in HSE06, for the relaxed crystal, in its magnetic order. The force constants come from a coarser k-mesh than usual, on which soft polar vibrations come out too soft."], "in_general": "Perturbation theory gives the electronic permittivity and, except in most magnets, the Born charges. Where it can't take the ground state's functional, another stands in. Harmonic vibrations give the ions' part. Against measurements, r²SCAN's electronic permittivity was typically 5% off (HSE06's 2%), at worst 31% high or 66% low, and the top frequency 3%. Across 120 crystals, r²SCAN's static permittivity was typically 4% off below 20, and 21% above. Our DFT code gives the electrons' response and force constants. A repeat uses VASP. Our own scripts take slopes where runs give only forces or Berry phases, impose symmetry and sum rules, find the modes, and apply Gonze and Lee's formulas."}, "notes": ["Our DFT code calculated the response to a field and the vibrations at Γ by perturbation theory in HSE06, for the relaxed crystal, in its magnetic order. The force constants come from a coarser k-mesh than usual, on which soft polar vibrations come out too soft."], "caution": "Some of these results are doubtful; see the notes after them.", "values": {"electronic_permittivity": null, "static_permittivity": null, "refractive_index": null, "birefringence": null, "lowest_optical_vibration_at_Γ_in_cm⁻¹": null, "highest_vibration_at_Γ_without_the_longitudinal_shift_in_cm⁻¹": null, "highest_vibration_at_Γ_with_the_longitudinal_shift_in_cm⁻¹": null}, "structure": {"cell": {"a": 8.388, "b": 6.76, "c": 4.919}, "sites": [["Cu", "4a", 0, 0, 0], ["S", "4c", 0.1844, 0.25, 0.4404], ["O", "4c", 0.1256, 0.25, 0.7166], ["O", "4c", 0.3655, 0.25, 0.4382], ["O", "8d", 0.1366, 0.0695, 0.2968]], "relaxed_in": "HSE06", "starting_structure": "a measured one from the Crystallography Open Database"}, "notes_on_the_results": {"notes": ["This tool's values are printed only as calculated, and are too unsure to count as results. It has a soft vibration that may be polar, which may need a finer k-mesh than is used for a cell of this size.", "Electronic permittivity ε∞, with the ions held: 2.98 along a, 2.97 along b and 2.89 along c, with a mean of 2.95. Well below the gap and above the vibrations, the mean gives a refractive index of 1.717, and the birefringence is 0.024.", "Born charges in e, as means over directions: Cu +2.37 (principal values +1.98, +2.46 and +2.68), S +4.08 (principal values +3.78, +3.98 and +4.47), O1 −1.55 (principal values −2.57, −1.15 and −0.94), O2 −1.73 (principal values −2.91, −1.43 and −0.86), O3 −1.58 (principal values −2.87, −0.99 and −0.88).", "Static permittivity, with the ions free and the cell held: 7.71 along a, 8.56 along b and 6.79 along c, with a mean of 7.69. Of the 4.74 that the ions add to the mean, 0.87 comes from the vibration at 60 cm⁻¹ (kinetic energy 87% Cu and 10% O), 0.61 from that at 134 cm⁻¹ (54% Cu and 38% O) and 0.47 from that at 153 cm⁻¹ (75% Cu and 23% O). The polar vibrations' mean frequency, weighted by what each adds and taken over inverse squares, is 113 cm⁻¹.", "Optical vibrations at Γ, without the longitudinal shift, run from 58 to 1230 cm⁻¹, and number 69. The lowest one's kinetic energy is 93% Cu, and the highest one's 55% O and 45% S. With the field that a long polar wave brings, the highest frequency in any direction is 1327 cm⁻¹."], "on_the_method": {"caveats": ["This tool's values are printed only as calculated, and are too unsure to count as results. It has a soft vibration that may be polar, which may need a finer k-mesh than is used for a cell of this size."]}}, "run_times": {"this_calculation": ["Our DFT code, HSE06 DFPT Γ-point phonons with their ground state (24 atoms, 18 k-points, spin-polarised): 59 min on 32 vCPUs (Intel Xeon).", "Our DFT code, HSE06 single point (24 atoms, 36 k-points, spin-polarised): 4.1 min on 16 vCPUs (AMD EPYC).", "Our DFT code, HSE06 DFPT permittivity and Born charges with their ground state (24 atoms, 36 k-points, spin-polarised): 22 min on 32 vCPUs (Intel Xeon).", "Together these used 45 vCPU-hours."]}}